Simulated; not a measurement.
{"formula": "MgHfF6", "space_group": "Fm-3m", "property": "infrared spectrum", "method": {"name": "r²SCAN, from the harmonic vibrations at Γ and the Born charges", "program": "dft", "known_error": "In our tests of r²SCAN on 200 measured infrared and Raman lines of 41 crystals, half of the frequencies were within 1.6% and nine in ten within 7%, soft ones worst, but no intensity was compared with a measurement."}, "notes": ["By symmetry, the optical modes are A1g + Eg + T2g, seen in Raman spectra alone; 3T1u, seen in infrared spectra alone; and T1g + T2u, seen in neither.", "The lines are at their harmonic, transverse frequencies, and a negative one is imaginary. Stability away from Γ wasn't calculated. Intensities are areas, averaged over directions and for a mole of the formula as it's written. A relative one has the largest as 100, and is null where symmetry forbids the line. Only the main shares of the kinetic energy are given. A line with no motion named may still stretch bonds.", "The values leave out spin–orbit coupling.", "The remaining notes are on the crystal's structure and ground state.", "The gap of a halide in r²SCAN is typically 25 to 35% too narrow, by our tests."], "caution": "Some of these results are doubtful; see the notes after them.", "structure": {"cell": {"a": 7.953}, "sites": [["Mg", "4a", 0, 0, 0], ["Hf", "4b", 0.5, 0.5, 0.5], ["F", "24e", 0.2486, 0, 0]], "relaxed_in": "r²SCAN", "starting_structure": "a calculated one, made by putting other elements into a structure from the Materials Project or the Crystallography Open Database and relaxing it with the learned potential PET-OMat"}, "values": {"infrared_active_lines": 3, "strongest_line_cm-1": 528, "its_intensity_km_per_mol": 1651, "total_intensity_km_per_mol": 2507, "highest_polar_longitudinal_frequency_cm-1": 646, "lines": [{"frequency_cm-1": -20, "symmetry": "T1g", "relative_intensity": null, "raman_active": false, "kinetic_energy": "F 100%"}, {"frequency_cm-1": 143, "symmetry": "T2u", "relative_intensity": null, "raman_active": false, "kinetic_energy": "F 100%"}, {"frequency_cm-1": 192, "symmetry": "T1u", "relative_intensity": 36, "raman_active": false, "kinetic_energy": "F 74%, Hf 25%"}, {"frequency_cm-1": 261, "symmetry": "T2g", "relative_intensity": null, "raman_active": true, "kinetic_energy": "F 100%"}, {"frequency_cm-1": 357, "symmetry": "T1u", "relative_intensity": 16, "raman_active": false, "kinetic_energy": "Mg 87%", "motion": "stretches Mg–F"}, {"frequency_cm-1": 522, "symmetry": "Eg", "relative_intensity": null, "raman_active": true, "kinetic_energy": "F 100%", "motion": "stretches Hf–F and Mg–F"}, {"frequency_cm-1": 528, "symmetry": "T1u", "relative_intensity": 100, "raman_active": false, "kinetic_energy": "F 89%", "motion": "stretches Hf–F and Mg–F"}, {"frequency_cm-1": 668, "symmetry": "A1g", "relative_intensity": null, "raman_active": true, "kinetic_energy": "F 100%", "motion": "stretches Hf–F and Mg–F"}]}, "ground_state": {"method": "r²SCAN", "program": "dft", "energy_above_hull_meV_per_atom": 0, "magnetic_order": "none"}, "notes_on_the_results": {"notes": ["The Born charges, as means over directions and each element's atoms, are 2.34 for Mg, 4.35 for Hf and −1.12 for F. A flat surface's strongest phonon polariton, at which the permittivity is −1, lies at 605 cm⁻¹.", "The lowest vibration at Γ, at 20i cm⁻¹, is too near zero to tell whether the crystal would distort."]}, "run_times": {"this_property": ["r²SCAN DFPT Γ-point phonons, permittivity and Born charges with their ground state (8 atoms, 4×4×4 k-mesh): 75 s on 4 vCPUs (Intel Xeon)."]}}